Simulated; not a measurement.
{"formula": "Ba8RhAu2Sn", "space_group": "P2/m", "property": "Bader charges", "method": {"name": "r²SCAN, with Bader's analysis of the density", "program": "our DFT code", "known_error": "In our tests on over 100 crystals, our DFT code's and VASP's mean charges of an element differed by 0.01 e in the median, and by about 0.3 e at most, in perchlorates, where our DFT code's match a calculation with all the electrons."}, "notes": ["Sites are numbered by element in the order of the structure's list, and are given only where an element's atoms differ by 0.05 e or more.", "A Bader charge is not an oxidation state: in a salt it's usually smaller, and in an alloy it also counts how the atoms share the space.", "Our own script averages the atoms' charges, and gives any maximum of the density on a bond between two like atoms of a non-metal or metalloid to those atoms.", "Electrons between the atoms, as in an electride, count as an atom's unless the density has a maximum there.", "The values leave out spin–orbit coupling."], "caution": "The crystal's structure or ground state is in some doubt; see the notes after the results.", "structure": {"cell": {"a": 7.692, "b": 9.936, "c": 7.734, "beta": 91.15}, "sites": [["Ba", "2m", 0.2782, 0, 0.7026], ["Ba", "2n", 0.293, 0.5, 0.6781], ["Ba", "4o", 0.2016, 0.2218, 0.1842], ["Rh", "1a", 0, 0, 0], ["Au", "2l", 0.5, 0.2448, 0.5], ["Sn", "1b", 0, 0.5, 0]], "relaxed_in": "r²SCAN", "starting_structure": "a calculated one from the Alexandria database"}, "values": {"mean_charges_e": {"Ba": 0.94, "Rh": -1.98, "Au": -1.72, "Sn": -2.13}, "charges_of_unlike_sites_e": {"Ba1": 0.73, "Ba2": 1.11, "Ba3": 0.97}, "mean_basin_volumes_Å3": {"Ba": 44.3, "Rh": 46.4, "Au": 57.5, "Sn": 75.3}}, "ground_state": {"method": "r²SCAN", "program": "our DFT code", "energy_above_hull_meV_per_atom": 89, "magnetic_order": "none"}, "notes_on_the_results": {"notes": ["The remaining notes are on the crystal's structure and ground state.", "Started from a learned potential's guess instead, DFT relaxes the crystal into another form, with space group Pmmm and 42.15 Å³ per atom, which is 11 meV per atom lower, and which the energy above the hull doesn't count."]}, "run_times": {"this_property": ["Our DFT code, r²SCAN single point with Bader charges (12 atoms, 150 k-points): 13 s on 16 vCPUs (AMD EPYC)."]}}